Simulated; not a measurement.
{"formula": "MgCuAs", "space_group": "P4/nmm", "property": "point defect", "of": {"defect": "Se on As's site"}, "method": {"name": "HSE06 supercell at one k-point, with the atoms held where r²SCAN left them after a search in PBEsol, and corrected for its size", "program": "VASP 6.6.1, with our DFT code for the band gap and the permittivities, and pydefect 0.10.1 for the correction"}, "notes": ["Only the nearest neighbours are listed, so longer bonds may be left out.", "A shallow level's depth isn't the hybrid's own, since the model takes its mass and permittivity from the study in r²SCAN.", "The remaining notes are on the crystal's structure and ground state.", "A real form can lie above another if it is made at high pressure or temperature. DFT can also misrank two forms, as r²SCAN puts rutile above anatase, and hcp Co above bcc."], "caution": "Some of these results are doubtful; see the notes after them.", "structure": {"origin_choice": 2, "cell": {"a": 3.961, "c": 6.266}, "sites": [["Mg", "2c", 0.25, 0.25, 0.3209], ["Cu", "2a", 0.75, 0.25, 0], ["As", "2c", 0.25, 0.25, 0.7466]], "relaxed_in": "r²SCAN", "starting_structure": "a calculated one from the Materials Project"}, "values": {"host_band_gap_eV": 0.23, "stable_charges": [1, 0], "further_charges_may_be_stable": true, "transition_levels": [{"charges": "+1/0", "above_valence_band_eV": 0.22, "below_conduction_band_eV": 0.01, "kind": "shallow donor"}]}, "ground_state": {"method": "r²SCAN", "program": "our DFT code", "energy_above_hull_meV_per_atom": 22, "magnetic_order": "none"}, "notes_on_the_results": {"notes": ["Charges from +1 to −1 were calculated, in a supercell of 48 atoms whose images lie 10.1 Å apart. There, at one mean-value k-point, away from Γ, VASP relaxed ten defect structures with PBEsol, and then, with r²SCAN, the best at each charge that the defect held. A relaxation stops, often at its first step in the second functional, once it is predicted to gain under 4 meV more in the first or 8 meV in the second, and that gain is counted. One that runs out of steps may have up to 50 meV left. The size correction (after Kumagai and Oba) uses a static permittivity of 22 to 26 by axis, from our DFT code's perturbation theory with r²SCAN. That functional gives this crystal a direct gap of only 0.12 eV, so the permittivity is a rough one, from a coarse k-mesh that avoids the points of high symmetry.", "VASP then ran HSE06 on two of the defect's structures and on the perfect cell, with the atoms held. Those are the states that were stable in r²SCAN or might become so, and the hybrid hasn't tested any other charge. The valence-band top is the perfect cell's highest level, moved by r²SCAN's step from its k-point to the true top, and the gap of 0.2 eV is HSE06's by our DFT code.", "As the Fermi level rises through the gap, the defect's charge goes from +1 to 0. (+1/0) is shallow: no deeper state of its electron was found, and a hydrogen-like model with a calculated band mass of 0.5 free-electron masses binds it by roughly 0.011 eV. No negative state was found to be stable in the gap.", "Counting from the valence-band top, the study from r²SCAN's energies, in the same gap, has (+1/0) shallow, about 0.011 eV from the conduction-band bottom by a hydrogen-like model.", "At a charge of +1, it has 4 Cu at 2.64 Å and 5 Mg at 2.71 to 2.89 Å, where As had 4 Cu at 2.54 Å and 5 Mg at 2.67 to 2.83 Å.", "In HSE06 some of the charge is in a band at a charge of 0, so that state is left out.", "At a charge of −1 the extra electrons spread widely from each of the search's usual starting structures that settled in PBEsol, whose conduction band lies too low. So four distorted starting structures were relaxed again at a k-point where that band lies 0.89 eV higher. None gave a settled structure with those electrons localised in the gap. A DX centre isn't ruled out.", "These further numbers aren't settled. A state at a charge of 0 isn't counted, since some of the charge is in a band. If it is counted, then by HSE06's own states, at +1 and 0, (+1/0) lies 0.20 eV inside the conduction band. The energy of so spread an electron depends on the cell. At its one k-point, the perfect crystal's lowest empty level lies 0.47 eV above the conduction-band bottom, and the electron gains up to 0.17 eV by exchange with itself.", "The remaining notes are on the crystal's structure and ground state.", "Another structure of this formula, in space group Pnma, lies 7 meV per atom below the crystal.", "In r²SCAN, a gap as narrow as this crystal's is often half the real one, or less."], "on_the_method": {"known_error": "Twenty donors' levels were 0.13 eV from measured ones on average, but the eight deeper than 0.1 eV were 0.3 off and the worst 1.2."}}, "run_times": {"this_property": ["Our DFT code, r²SCAN single point (6 atoms, 96 k-points): 6 s on 4 vCPUs (AMD EPYC).", "Our DFT code, HSE06 single point with band energies, 2 runs (6 atoms, 245 k-points, bands at 5 k-points): 74 s to 1.7 min each on 16 vCPUs (AMD EPYC).", "Our DFT code, r²SCAN single point with band energies (6 atoms, 216 k-points, bands at 4 k-points): 7 s on 4 vCPUs (AMD EPYC).", "Our DFT code, r²SCAN DFPT permittivity and Born charges with their ground state (6 atoms, 108 k-points): 3.4 min on 4 vCPUs (AMD EPYC).", "Our DFT code, r²SCAN DFPT Γ-point phonons with their ground state (6 atoms, 108 k-points): 4.2 min on 4 vCPUs (AMD EPYC).", "pydefect, finite-size charge corrections, 10 runs: 2 s each on 4 vCPUs (AMD EPYC), summing to 20 s.", "Its runs, timed or not, include those on the perfect crystal, and the semilocal search for the defect's structures."]}}